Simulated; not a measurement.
{"formula": "NiCu2P", "space_group": "R3m", "property": "electric field gradients and quadrupole couplings", "method": {"name": "r²SCAN", "program": "our DFT code", "known_error": "In our tests on 74 crystals, 83 quadrupole couplings of various elements lay typically 10% from the measured ones, and within 25% four times in five, though small ones can be far off."}, "notes": ["The gradients are for atoms at rest. Vzz is the tensor's principal value of largest size. A coupling is the size of eQVzz/h, for the isotope's tabulated quadrupole moment Q (Stone, IAEA, INDC(NDS)-0833, 2021). A site's number counts its element's sites in the structure's order.", "The gradient at Ni is less sure than the known error says. In our repeats of gradients over 0.3 × 10²¹ V/m² that passed our other checks, our DFT code's and VASP's sizes differed by over a quarter at 17 of 48 sites of Ni and 12 of 44 of Ir, against 4% of all others."], "caution": "Some of these results are doubtful; see the notes after them.", "values": {"sites": {"Ni": {"Vzz_1e21_V_per_m2": -2.93, "asymmetry": 0.0, "isotope": "61Ni", "quadrupole_coupling_size_MHz": 11.5, "highest_NQR_line_MHz": 5.74}, "Cu1": {"Vzz_1e21_V_per_m2": -2.13, "asymmetry": 0.0, "Vzz_axis": "along c (along its bonds to Cu and Ni)", "isotope": "63Cu", "quadrupole_coupling_size_MHz": 11.3, "highest_NQR_line_MHz": 5.66}, "Cu2": {"Vzz_1e21_V_per_m2": -0.22, "asymmetry": 0.0, "Vzz_axis": "along c (along its bonds to Cu and P)", "isotope": "63Cu", "quadrupole_coupling_size_MHz": 1.19, "highest_NQR_line_MHz": 0.597}, "P": {"Vzz_1e21_V_per_m2": 2.21, "asymmetry": 0.0}}}, "structure": {"cell": {"a": 3.795, "c": 11.585}, "sites": [["Ni", "3a", 0, 0, 0], ["Cu", "3a", 0, 0, 0.2197], ["Cu", "3a", 0, 0, 0.4465], ["P", "3a", 0, 0, 0.6518]], "relaxed_in": "r²SCAN", "starting_structure": "a calculated one from the Alexandria database"}, "ground_state": {"method": "r²SCAN", "program": "our DFT code", "energy_above_hull_meV_per_atom": 106, "magnetic_order": "none"}, "notes_on_the_results": {"notes": ["By Löwdin's projections, Cu1's d orbitals hold 9.76 electrons, and dxy + dx²−y² − (dxz + dyz)/2 − dz² is −0.03, with z along the axis of Vzz; Cu2's d orbitals hold 9.75 electrons, and dxy + dx²−y² − (dxz + dyz)/2 − dz² is +0.03, with z along the axis of Vzz. These counts move charge from anions to cations, so they compare only between sites with like neighbours, and to about 0.03 electron. A positive imbalance makes Vzz more positive, but uneven p orbitals, which aren't counted, often outweigh it.", "At Ni and P, a coarser mesh of k-points may change the gradient by up to a quarter, or by 0.04 × 10²¹ V/m² where it is small."]}, "run_times": {"this_property": ["Our DFT code, r²SCAN single point with electric field gradients (4 atoms, 21,600 k-points): 95 s on 16 vCPUs (Intel Xeon).", "Our DFT code, r²SCAN single point with electric field gradients (4 atoms, 8,575 k-points): 34 s on 4 vCPUs (AMD EPYC).", "Our DFT code, r²SCAN single point (4 atoms, 5,488 k-points): 72 s on 4 vCPUs (Intel Xeon).", "Together these used 32 vCPU-minutes."]}}